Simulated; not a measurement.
{"formula": "Ca2Ag3Ga", "space_group": "Cm", "property": "orbital make-up of the electronic states", "method": {"name": "r²SCAN, with Löwdin's projections of the states", "program": "our DFT code", "known_error": "In our tests on 61 crystals, our DFT code and VASP agreed within 0.05 eV on a centre and 1 point on a share nine times in ten, but another choice of orbitals often changes a share by 10 to 60% of itself, and typically moves a centre by 0.1 eV, or by 0.3 for an early metal's d and 0.7 for a metal's p."}, "notes": ["Our DFT code projects the states on free atoms' orbitals, made orthogonal by Löwdin's method, and our own script averages over energy, so counts and shares are approximate.", "A shell's centre is the mean energy of the middle 80% of its filled states, over all its element's atoms, and its marks are the means around their 10% and 90% points. Its count includes its share of the bonds, so a formally empty shell has one too.", "Energies are from the Fermi level, and states are counted down to −12 eV, or −17 for Ga 4s and Ga 4p. A shell may have gaps between its marks, so its centre is a mean and needn't be a level. Weight in a distant band can pull a mark far out, and the centre too.", "Densities of states are of both spins, and are converged to about 5%, except beside narrow peaks and in dips. Those at the Fermi level are averaged over about 0.1 eV, so beside a steep edge they take in its tail.", "The rest of the states lies in shells that aren't named, such as most elements' outer s, or in no orbital, as between the atoms. Most metals' empty p shells aren't projected on, so their neighbours' counts and shares take in part of that weight.", "The empty d shell of Ca is projected on for the shares, and not for the counts.", "The d shell of Ca is wide enough to take in part of the neighbours' states, so its weight at the Fermi level can be too high."], "structure": {"cell": {"a": 10.603, "b": 4.71, "c": 7.338, "beta": 132.61}, "sites": [["Ca", "2a", 0, 0, 0], ["Ca", "2a", 0.0983, 0, 0.6], ["Ag", "2a", 0.3743, 0, 0.5635], ["Ag", "2a", 0.398, 0, 0.1906], ["Ag", "2a", 0.7094, 0, 0.0256], ["Ga", "2a", 0.7227, 0, 0.4129]], "relaxed_in": "r²SCAN", "starting_structure": "a calculated one from the Alexandria database"}, "values": {"filled_shells": {"Ag 4d": {"electrons_per_atom": 9.9, "centre_eV": -5.01, "lower_mark_eV": -5.7, "upper_mark_eV": -4.1}, "Ga 4s": {"electrons_per_atom": 1.6, "centre_eV": -6.18, "lower_mark_eV": -7.7, "upper_mark_eV": -1.9}, "Ga 4p": {"electrons_per_atom": 3.1, "centre_eV": -1.95, "lower_mark_eV": -5.1, "upper_mark_eV": -0.2}}, "states_at_the_fermi_level_per_eV_per_atom": 0.55, "mean_states_per_eV_per_atom_in_ranges_from_the_fermi_level": {"−1.5 to 0 eV": 0.39, "−0.3 to 0 eV": 0.56, "0 to 0.3 eV": 0.43, "0 to 1.5 eV": 0.45}, "shares_at_the_fermi_level_percent": {"Ga 4p": 38, "Ca 3d": 28, "Ag 4d": 5, "Ga 4s": 1, "the rest": 28}, "states_at_the_fermi_level_per_eV_per_atom_of_its_element": {"Ca 3d": 0.47, "Ag 4d": 0.05, "Ga 4s": 0.038, "Ga 4p": 1.26}}, "ground_state": {"method": "r²SCAN", "program": "our DFT code", "energy_above_hull_meV_per_atom": 23, "magnetic_order": "none"}, "notes_on_the_results": {"notes": ["Within 1.5 eV of the Fermi level the density of states, per eV and atom and averaged over about 0.1 eV, is highest (0.58) at −0.05 eV. Within 1.5 eV of the Fermi level it is lowest (0.25) at −1.05 eV."]}, "run_times": {"this_property": ["Our DFT code, r²SCAN single point with density of states, 2 runs (6 atoms, 9×9×9 k-mesh, 16×16×16 k-mesh for the density of states): 80 to 82 s each on 16 vCPUs (AMD EPYC).", "Of these, the runs added for the analysis of the shells (methods run: r²SCAN) used 22 vCPU-minutes.", "Of these, the runs added for the analysis of the Fermi level (methods run: r²SCAN) used 21 vCPU-minutes.", "A calculation may also rest on runs that weren't added for it."]}}